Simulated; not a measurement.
{"formula": "Ag2Cl2F", "space_group": "Cc", "property": "band gap", "method": {"name": "HSE06, without phonons or spin–orbit coupling", "program": "dft", "known_error": "In our tests HSE06 and r²SCAN disagreed on which magnets are half-metals, as on Co₂MnSi and Co₂FeSi, and we have no test of one spin's gap against measurement."}, "notes": ["HSE06 exaggerates a metal's splitting of the spins, and can make a half-metal of one that really has no such gap, or no moments.", "The calculation keeps the crystal's symmetry, so it could miss a gap that needs orbitals or charges to order, or atoms to pair.", "The remaining notes are on the crystal's structure and ground state.", "Without a U, r²SCAN can turn an insulating oxide or halide with moments into a metal.", "r²SCAN can give a metal moments that are too large, or that the real one lacks, and can choose the wrong order."], "caution": "Some of these results are doubtful; see the notes after them.", "values": {"band_gap_eV": 0.0, "gap_of_one_spin_eV": 3.43, "sizes_of_the_largest_moments_within_atomic_spheres_μB": {"Ag": 0.29, "Cl": 0.22}}, "structure": {"cell": {"a": 10.898, "b": 6.343, "c": 6.901, "beta": 122.31}, "sites": [["Ag", "4a", 0, 0.2, 0], ["Ag", "4a", 0.2011, 0.2653, 0.577], ["Cl", "4a", 0.1064, 0.4129, 0.8108], ["Cl", "4a", 0.266, 0.0806, 0.3033], ["F", "4a", 0.4486, 0.4066, 0.7531]], "relaxed_in": "r²SCAN", "starting_structure": "a calculated one from the Alexandria database"}, "ground_state": {"method": "r²SCAN", "program": "dft", "energy_above_hull_meV_per_atom": 36, "band_gap_eV": 0.0, "magnetic_order": "ferromagnetic"}, "notes_on_the_results": {"notes": ["It is a half-metal in HSE06: the majority spin has a gap of 3.43 eV, with the Fermi level about 0.2 eV above the gap's lower edge.", "In r²SCAN it isn't a half-metal.", "HSE06's run for the gap ends with other moments than the ground state's: the net moment per formula unit goes from 0.65 to 1.00 μB."]}, "run_times": {"this_property": ["HSE06 single point with band energies (10 atoms, 75 k-points, bands at 12 k-points, spin-polarised): 2.2 min on 16 vCPUs (Intel Xeon).", "PBEsol+U single point (10 atoms, 16 k-points, spin-polarised): 18 s on 4 vCPUs (Intel Xeon).", "HSE06 single point (10 atoms, 75 k-points, spin-polarised): 2.0 min on 16 vCPUs (Intel Xeon).", "Together these used 68 vCPU-minutes."]}}